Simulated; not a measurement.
{"film": "amorphous InGaZnO₄ of low density (5.24 g/cm³)", "defect": "one added H", "method": "Plane-wave PAW DFT in VASP 6.6.1, with the potentials In_d, Ga_d_GW, Zn, O and H, at 450 eV, in a periodic amorphous cell of about 72 metal atoms, made self-consistent at the one k-point (¼, ¼, ¼). Each run begins with a rough one in PBEsol, which in a charged cell gives a BRMIX warning, as it starts from neutral atoms. Every run is a single point at a structure that r²SCAN relaxed in our DFT code, in a cell that a learned potential had quenched. A defect's structure is a minimum from a search about one site. It needn't be the lowest there, nor its charge the stable one. The cell has one defect for about 100 O, and a uniform background cancels any charge. Its O are matched to the perfect film's by the least movement, which also names any vacant site, and a distance from the defect is from the nearest of that site and its H. r²SCAN and LAK are meta-GGAs, and HSE06 is a screened hybrid. A quadrupole coupling, as NMR sees it, is C_Q = eQV_zz/h, where V_zz is the largest principal value in size of the electric field gradient at the nucleus, with the atoms at rest and no spin. η is that tensor's asymmetry, from 0 to 1, and near 1 the sign of C_Q means little. Q is 2.85783 for ²H, −25.58 for ¹⁷O, 772 for ¹¹⁵In, 107 for ⁷¹Ga and 122 for ⁶⁷Zn, in mb (Pyykkö, Mol. Phys. 116, 1328, 2018), the last good to 8%. The cores are frozen, so their polarisation is left out. The atoms described are any H, any hydroxyl's O, the nearest metal to any H on metal and, where electrons are trapped, the nearby metal or pair of metals whose spheres gain most s electrons in r²SCAN. Beside an H, those must also match the metals that hold the electrons in our DFT code. If that leaves no O or no metal, the most changed one is added, which is that within 4 Å whose 1s level the defect moves most, up or down. In, Ga and Zn count as bonded to O within 2.65, 2.35 and 2.5 Å, and to H within 2.45, 2.2 and 2.25, and H to O within 1.3.", "film's_making": "The film is modelled by 8 cubic, periodic and stoichiometric cells of 168 atoms, with no surface and no hydrogen of their own. A learned potential cooled each from a melt, at 10 K/ps from 1,900 to 700 K, in a swollen box that it then released, which left it less dense, with wider voids. r²SCAN relaxed the cells to zero pressure, though a cube keeps a shear stress of about 1 GPa, and aged them: it put a vacancy (neutral, and +2) or a proton at each O, or a hydride beside each metal atom, relaxed, undid that and relaxed again, and kept any form that was over 0.04 eV lower with no O–O or metal–metal bond. A wider search can still find lower ones. A sputtered or ALD film isn't made so, and its structure may differ.", "known_errors": "Against PySCF's r²SCAN with all electrons in 11 small molecules, the gradients at In, Ga and Zn were on average 10 to 12% too small with the usual potentials, and 2 to 4% with semicore ones, which free the next s and p shells. With either they were about 4% too small at O, and 3% too large at H. In four cells of amorphous InGaZnO₄, semicore potentials raised In's by 10%, Ga's by 9% and Zn's by 4%. No value here is corrected for that. In five defects' cells with the usual potentials, a cutoff of 600 eV or four k-points moved an element's in r²SCAN by under 1% on average. No larger cell was tried, and no second code has repeated a film.", "lab_check": "Against seven measured couplings of Zn, Ga and O in crystalline oxides and hydroxides, r²SCAN's median miss was 20%, which misses our bar of 15%, LAK's 20% and HSE06's 18%. r²SCAN's were 20 to 26% too small at three Ga, 43% at the one Zn, and up to 17% too large at three O. With semicore potentials, which we tried afterwards, its median miss was 18%. We found none at In or H, or in a film.", "series": "Quadrupole couplings: added H atoms in amorphous InGaZnO₄ of low density (5.24 g/cm³)", "cell": {"name": "cell 8, site 117", "atoms_with_no_defect": "In24 Ga24 Zn24 O96", "side_Å": 13.34, "film's_density_g/cm³": 5.24}, "charge": "+1", "hydrogen_is": "a hydroxyl", "atoms_within_4_Å_of_the_defect_or_described_below,_by_their_numbers_in_this_cell,_xyz_in_Å": "H 168: 0.00 0.00 0.00; O 135: -0.54 -0.41 -0.69; Zn 62: 0.52 -1.04 -2.39; Zn 67: -1.98 0.58 -1.74; Zn 65: -1.94 -1.88 -0.20; O 130: 2.01 -0.35 2.04; O 157: -0.77 -0.98 2.95; O 107: -2.52 1.33 1.48; Zn 58: -2.46 -0.29 2.45; O 117: 2.00 -0.08 -2.91; O 133: -1.13 -3.17 1.07; O 154: -2.55 -1.46 -2.02; O 142: -1.14 1.57 -3.10; O 77: -0.34 -2.71 -2.61; In 21: 0.81 0.09 3.75; O 149: -3.55 -1.24 0.95; In 1: -1.42 2.92 2.13; O 120: 0.61 3.16 2.18; Ga 31: 3.05 1.19 2.19; Ga 24: -0.50 -2.77 2.76; O 86: 1.02 3.16 -2.15; Zn 59: 1.81 1.75 -3.07", "about_this_form": ["A wider search in r²SCAN has since found a lower form at this site and charge."], "nuclei": [{"nucleus": "²H of atom 168", "is": "a hydroxyl's H", "neighbours_(and_how_many_O_each_metal_has)": "nearest O at 0.966 and 2.88 Å; its O has Zn at 2.03 Å (4 O), Zn at 2.08 Å (4 O), Zn at 2.10 Å (4 O)", "C_Q_MHz": {"r²SCAN": 0.301, "LAK": 0.302, "HSE06": 0.302}, "η": {"r²SCAN": 0.01, "LAK": 0.01, "HSE06": 0.01}}, {"nucleus": "¹⁷O of atom 135", "is": "a hydroxyl's O", "neighbours_(and_how_many_O_each_metal_has)": "Zn at 2.03 Å (4 O), Zn at 2.08 Å (4 O), Zn at 2.10 Å (4 O); H at 0.966 Å", "from_the_defect_Å": 0.97, "in_the_perfect_film": "Zn at 1.87 Å (3 O), Zn at 1.92 Å (4 O), Zn at 1.92 Å (4 O)", "moved_from_there_Å": 0.28, "in_the_perfect_film_in_r²SCAN": {"C_Q_MHz": 3.07, "η": 0.2}, "C_Q_MHz": {"r²SCAN": -6.36, "LAK": -6.44, "HSE06": -6.44}, "η": {"r²SCAN": 0.19, "LAK": 0.17, "HSE06": 0.2}}, {"nucleus": "⁶⁷Zn of atom 59", "is": "the most changed metal within 4 Å", "neighbours": "O at 1.85, 1.85 and 2.06 Å; nearest metal Zn at 3.15 Å", "from_the_defect_Å": 3.97, "in_the_perfect_film": "O at 1.89, 1.91, 2.00 and 2.31 Å; nearest metal In at 3.05 Å", "moved_from_there_Å": 0.52, "in_the_perfect_film_in_r²SCAN": {"C_Q_MHz": 35.2, "η": 0.91}, "C_Q_MHz": {"r²SCAN": 48.3, "LAK": 49.1, "HSE06": 49.0}, "η": {"r²SCAN": 0.78, "LAK": 0.76, "HSE06": 0.84}}], "other_atoms_within_4_Å": {"columns": "the atom (and its neighbours), its distance from the defect in Å, C_Q in MHz in the perfect film in r²SCAN, the same here in r²SCAN, LAK and HSE06, and η here in r²SCAN", "rows": ["Zn 62 (4 O, was 3 O) 2.66 53.1 -43.2 -43.4 -45.1 0.84", "Zn 67 (4 O) 2.70 37.9 38.3 38.8 38.6 0.43", "Zn 65 (4 O) 2.70 -19.7 -23.0 -23.5 -23.9 0.89", "O 130 (InGaZn) 2.88 3.12 2.64 2.48 2.67 0.70", "O 157 (InGaZn) 3.20 5.85 5.44 5.01 5.67 0.22", "O 107 (In2Zn) 3.21 5.48 -4.60 -4.18 -4.92 0.97", "Zn 58 (4 O) 3.48 26.8 28.0 28.5 28.4 0.43", "O 117 (InZn2) 3.53 5.27 5.00 4.43 5.23 0.46", "O 133 (Ga2Zn) 3.53 5.80 5.95 5.47 6.14 0.41", "O 154 (Ga2Zn2) 3.57 -2.84 -3.15 -3.06 -3.22 0.20", "O 142 (InZn2, was InZn3) 3.65 1.69 4.12 3.82 4.28 0.24", "O 77 (InGaZn) 3.78 5.25 4.72 4.39 4.92 0.61", "In 21 (5 O) 3.84 243 221 218 233 0.74", "O 149 (InGaZn2) 3.87 -3.17 -3.01 -2.89 -3.13 0.95", "In 1 (5 O) 3.89 -261 234 232 247 0.79", "O 120 (In2Zn) 3.89 5.28 5.00 4.54 5.25 0.72", "Ga 31 (4 O) 3.94 -31.5 -30.2 -30.2 -31.8 0.48", "Ga 24 (4 O) 3.94 11.2 10.7 10.8 11.2 0.81", "O 86 (In2Zn) 3.96 2.58 3.79 3.43 3.95 0.61"]}, "run_times": ["r²SCAN ground state, with core levels and field gradients, in VASP, 2 runs (168 to 169 atoms): 573 to 605 s each on 16 vCPUs (AMD EPYC, Intel Xeon).", "LAK ground state, with core levels and field gradients, in VASP (169 atoms): 769 s on 16 vCPUs (AMD EPYC).", "HSE06 ground state, with core levels and field gradients, in VASP (169 atoms): 3,386 s on 16 vCPUs (AMD EPYC)."]}